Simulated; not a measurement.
{"formula": "NiRh2Ir", "space_group": "I4/mmm", "property": "magnetic moments under pressure", "method": {"name": "r²SCAN, from cells of slightly less and more volume with the shape and atoms relaxed, at 0 K", "program": "dft", "known_error": "In our tests of r²SCAN on three strongly magnetic metals, the net moment's fall with pressure was within 12% of the measured one in two of them, but three times too small in YFe₂, and in 29 crystals whose d ln m/d ln V was 1 or more, another meta-GGA found no magnetic order in half, and typically differed by a factor of two in the rest."}, "notes": ["The values leave out spin–orbit coupling.", "The remaining notes are on the crystal's structure and ground state.", "r²SCAN can give a metal moments that are too large, or that the real one lacks, and can choose the wrong order."], "values": {"log_moment_slope_with_log_volume": 4.62, "hydrostatic_bulk_modulus_GPa": 281}, "structure": {"cell": {"a": 3.731, "c": 7.541}, "sites": [["Ni", "2a", 0, 0, 0], ["Rh", "4d", 0, 0.5, 0.25], ["Ir", "2b", 0, 0, 0.5]], "relaxed_in": "r²SCAN", "starting_structure": "a calculated one from the Alexandria database"}, "ground_state": {"method": "r²SCAN", "program": "dft", "energy_above_hull_meV_per_atom": 14, "magnetic_order": "antiferromagnetic"}, "notes_on_the_results": {"notes": ["With 2% less and more volume (steps of 0.02 in ln V), and the shape and atoms relaxed, in the same magnetic order, the pressure changes by +5.90 and −5.33 GPa, which is a bulk modulus of 281 GPa. Each 1% of volume changes a by 0.35% and c by 0.29%.", "The integral of the spin density's size, which is 0.23 μB per atom, changes by −9.58% when squeezed and by +8.92% when stretched, so d ln m/d ln V is 4.62."]}, "run_times": {"this_property": ["r²SCAN relaxation in a fixed cell, 7 runs (8 atoms, 882 k-points, spin-polarised): from 26 s (1 step) to 43 s (3 steps) on 16 vCPUs (AMD EPYC), summing to 4.2 min."]}}